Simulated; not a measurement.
{"formula": "LaYIr2Ga4", "space_group": "Amm2", "property": "Mössbauer parameters", "of": {"nucleus": "193Ir"}, "method": {"name": "r²SCAN", "program": "dft", "known_error": "These runs use's own PAW data, which differ from the ground state's."}, "notes": ["Spin–orbit coupling is left out, which can move the gradients at and beside Ir. In our tests it moved some heavy elements' by next to nothing, and Bi's in Bi₂Se₃ by over half."], "structure": {"cell": {"a": 7.071, "b": 4.247, "c": 10.308}, "sites": [["La", "2a", 0, 0, 0], ["Y", "2b", 0.5, 0, 0.1449], ["Ir", "2a", 0, 0, 0.2777], ["Ir", "2b", 0.5, 0, 0.8612], ["Ga", "4c", 0.2012, 0, 0.7204], ["Ga", "4c", 0.3114, 0, 0.4221]], "relaxed_in": "r²SCAN", "starting_structure": "a calculated one from the Open Quantum Materials Database"}, "values": {"sites": {"Ir1": {"isomer_shift_mm_per_s": 0.84, "quadrupole_splitting_mm_per_s": 3.59, "Vzz_1e21_V_per_m2": 22.3, "asymmetry": 0.51, "Vzz_axis": "along c (towards a neighbouring La)"}, "Ir2": {"isomer_shift_mm_per_s": 0.51, "quadrupole_splitting_mm_per_s": -1.68, "Vzz_1e21_V_per_m2": -10.9, "asymmetry": 0.08, "Vzz_axis": "along b"}}, "mean_isomer_shift_mm_per_s": 0.68}, "ground_state": {"method": "r²SCAN", "program": "dft", "energy_above_hull_meV_per_atom": 63, "magnetic_order": "none"}, "notes_on_the_results": {"notes": ["The parameters are for atoms at rest. Velocities are for the γ ray of 73 keV. The splitting has the sign of eQVzz, for the ground level's tabulated quadrupole moment Q of +751 mb (Stone, IAEA, INDC(NDS)-0833, 2021). A site's number counts its element's sites in the structure's order.", "By Löwdin's projections in the DFT code, Ir1's d orbitals hold 8.09 electrons, and dxy + dx²−y² − (dxz + dyz)/2 − dz² is 0.00, with z along the axis of Vzz; Ir2's d orbitals hold 8.12 electrons, and dxy + dx²−y² − (dxz + dyz)/2 − dz² is −0.02, with z along the axis of Vzz. These counts move charge from anions to cations, so they compare only between sites with like neighbours, and to about 0.03 electron. A positive imbalance makes Vzz more positive, but uneven p orbitals, which aren't counted, often outweigh it.", "The isomer shift is against Ir metal, from the density at the nucleus by a straight line that is fitted to the measured shifts of 7 sites. So few sites make the known error itself unsure, and five of them are complex ions, which we calculated in salts of our own choice."]}, "run_times": {"this_property": ["r²SCAN single point with electric field gradients (8 atoms, 2,700 k-points): 2.2 min on 4 vCPUs (Intel Xeon).", "r²SCAN single point with electric field gradients on a coarser k-mesh as a check (8 atoms, 1,344 k-points): 65 s on 4 vCPUs (Intel Xeon).", "r²SCAN single point (8 atoms, 576 k-points): 53 s on 4 vCPUs (AMD EPYC).", "Together these used 17 vCPU-minutes."]}}